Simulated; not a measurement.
{"formula": "ZrCoIn", "space_group": "Pmma", "property": "electric field gradients and quadrupole couplings", "method": {"name": "r²SCAN", "program": "dft", "known_error": "In our tests on 74 crystals, none a known magnet or with a U, 83 quadrupole couplings lay typically 10% from the measured ones, but small ones can be far off, and in four salts with nearly degenerate d orbitals Fe's Mössbauer splittings were mostly 1.6 to 3 times too large."}, "notes": ["The gradients are for atoms at rest. Vzz is the tensor's principal value of largest size. A coupling is the size of eQVzz/h, for the isotope's tabulated quadrupole moment Q (Stone, IAEA, INDC(NDS)-0833, 2021). A site's number counts its element's sites in the structure's order.", "Spin–orbit coupling is left out, which can move the gradients at and beside In. In our tests it moved some heavy elements' by next to nothing, and Bi's in Bi₂Se₃ by over half.", "The gradients are those of the magnetic state, whose order, uneven filling of the orbitals or slight distortion can give a site a gradient or an asymmetry that the structure's symmetry forbids. Where it makes a site's atoms differ, the largest is given. An NQR line leaves out the hyperfine field of that order, which would split it.", "The remaining notes are on the crystal's structure and ground state.", "r²SCAN puts the magnetic metals Cr, Fe and Co too low in energy beside many of their compounds, so one that has been made can seem unstable, most of all where that element is among its competing phases.", "r²SCAN can give a metal moments that are too large, or that the real one lacks, and can choose the wrong order."], "caution": "Some of these results are doubtful; see the notes after them.", "values": {"sites": {"Zr1": {"Vzz_1e21_V_per_m2": -2.2, "asymmetry": 0.9, "isotope": "91Zr", "quadrupole_coupling_size_MHz": 9.35, "highest_NQR_line_MHz": 2.51}, "Zr2": {"Vzz_1e21_V_per_m2": 5.42, "asymmetry": 0.24, "isotope": "91Zr", "quadrupole_coupling_size_MHz": 23.1, "highest_NQR_line_MHz": 6.84}, "Co1": {"Vzz_1e21_V_per_m2": 6.05, "asymmetry": 0.5, "isotope": "59Co", "quadrupole_coupling_size_MHz": 61.4, "highest_NQR_line_MHz": 12.8}, "Co2": {"Vzz_1e21_V_per_m2": 8.13, "asymmetry": 0.27, "isotope": "59Co", "quadrupole_coupling_size_MHz": 82.5, "highest_NQR_line_MHz": 17.6}, "In1": {"Vzz_1e21_V_per_m2": 6.99, "asymmetry": 0.07, "Vzz_axis": "along b", "isotope": "115In", "quadrupole_coupling_size_MHz": 131, "highest_NQR_line_MHz": 21.7}, "In2": {"Vzz_1e21_V_per_m2": -6.63, "asymmetry": 0.42, "Vzz_axis": "at 50° to its shortest bond (to Co)", "isotope": "115In", "quadrupole_coupling_size_MHz": 124, "highest_NQR_line_MHz": 20.3}}}, "structure": {"cell": {"a": 13.002, "b": 3.306, "c": 7.487}, "sites": [["Zr", "2e", 0.25, 0, 0.1731], ["Zr", "4i", 0.0505, 0, 0.7964], ["Co", "2e", 0.25, 0, 0.5554], ["Co", "4j", 0.0924, 0.5, 0.07], ["In", "2f", 0.25, 0.5, 0.8297], ["In", "4j", 0.1095, 0.5, 0.4337]], "relaxed_in": "r²SCAN", "starting_structure": "a calculated one from the Alexandria database"}, "ground_state": {"method": "r²SCAN", "program": "dft", "energy_above_hull_meV_per_atom": 50, "magnetic_order": "antiferromagnetic", "kind_of_order_is_decided_in_this_method": false}, "notes_on_the_results": {"notes": ["By Löwdin's projections, In1's p orbital along the axis of Vzz holds 0.79 electrons, and the two across it 0.90 each on average; In2's p orbital along the axis of Vzz holds 0.89 electrons, and the two across it 0.80 each on average. These counts move charge from anions to cations, so they compare only between sites with like neighbours, and to about 0.03 electron. In our tests an imbalance of under 0.2 electron followed the gradient poorly.", "At Zr1, Zr2, Co1 and Co2, a coarser mesh of k-points may change the gradient by up to a quarter, or by 0.04 × 10²¹ V/m² where it is small.", "Where the asymmetry is near 1, Vzz's sign and axis say little.", "The remaining notes are on the crystal's structure and ground state.", "Learned potentials relaxed some other structures of this formula and put them higher, and DFT didn't calculate them, so one may still be lower.", "The magnetic order is undecided, since the lowest states are too close to rank with confidence."]}, "run_times": {"this_property": ["r²SCAN single point with electric field gradients, 2 runs (36 atoms, spin-polarised): 2.0 min (108 k-points) and 2.9 min (156 k-points) on 16 vCPUs (AMD EPYC).", "r²SCAN single point (36 atoms, 144 k-points, spin-polarised): 2.6 min on 16 vCPUs (AMD EPYC).", "Together these used 2.0 vCPU-hours."]}}